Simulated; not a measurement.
{"formula": "C12H8N4O14Pr2", "space_group": "C2/c", "property": "Bader charges", "method": {"name": "r²SCAN+rVV10, with Bader's analysis of the density", "program": "our DFT code", "known_error": "In our tests on ten compounds of lanthanides with 4f in the core, our DFT code's charge on the lanthanide was 0.03 to 0.08 e higher than VASP's, and no other element's differed by more."}, "notes": ["Sites are numbered by element in the order of the structure's list, and are given only where an element's atoms differ by 0.05 e or more.", "A Bader charge is not an oxidation state: in a salt it's usually smaller, and in an alloy it also counts how the atoms share the space.", "Our own script averages the atoms' charges, and gives any maximum of the density on a bond between two like atoms of a non-metal or metalloid to those atoms.", "The remaining notes are on the crystal's structure and ground state.", "Pr is calculated as trivalent, with its 4f electrons held in the core, so their moment and levels are left out. Its PAW file is pslibrary's, regenerated with an added f projector that was set by agreement with VASP.", "Pr's filled 4f level can really lie above the anions' bands, and narrow the gap greatly.", "The gap in r²SCAN+rVV10 is usually too narrow, unless a real 4f level lies inside it."], "structure": {"cell": {"a": 21.189, "b": 6.823, "c": 13.26, "beta": 103.52}, "sites": [["Pr", "8f", 0.1497, 0.0681, 0.1184], ["C", "8f", 0.0035, 0.0729, 0.9564], ["C", "8f", 0.0899, 0.47, 0.2669], ["C", "8f", 0.133, 0.3845, 0.4284], ["C", "8f", 0.1388, 0.2331, 0.3612], ["C", "8f", 0.1575, 0.4212, 0.5408], ["C", "8f", 0.1699, 0.038, 0.3784], ["O", "8f", 0.046, 0.1098, 0.613], ["O", "8f", 0.0594, 0.1424, 0.9639], ["O", "8f", 0.1587, 0.4037, 0.0699], ["O", "8f", 0.1705, 0.0585, 0.7966], ["O", "8f", 0.1761, 0.2803, 0.6021], ["O", "8f", 0.1936, 0.026, 0.9673], ["O", "8f", 0.2348, 0.3899, 0.8026], ["N", "8f", 0.1014, 0.469, 0.8658], ["N", "8f", 0.112, 0.29, 0.2609], ["H", "8f", 0.0666, 0.4382, 0.7025], ["H", "8f", 0.0877, 0.3378, 0.8923], ["H", "8f", 0.2179, 0.3937, 0.7273], ["H", "8f", 0.2128, 0.2717, 0.8207]], "relaxed_in": "r²SCAN+rVV10", "starting_structure": "a measured one from the Crystallography Open Database"}, "values": {"mean_charges_e": {"Pr": 2.38, "C": 1.22, "O": -1.28, "N": -1.32, "H": 0.49}, "charges_of_unlike_sites_e": {"C1": 1.75, "C2": 1.11, "C3": 0.42, "C4": 0.46, "C5": 1.8, "C6": 1.76, "H1": 0.15, "H2": 0.54, "H3": 0.63, "H4": 0.64}, "mean_basin_volumes_Å3": {"Pr": 16.7, "C": 7.2, "O": 16.6, "N": 14.6, "H": 3.0}}, "ground_state": {"method": "r²SCAN+rVV10", "program": "our DFT code", "energy_above_hull_meV_per_atom": 118, "magnetic_order_without_4f_moments": "none"}, "notes_on_the_results": {"notes": ["The basins leave out 7% of the cell, where the density is under 0.001 electrons per bohr³."]}, "run_times": {"this_property": ["Our DFT code, r²SCAN+rVV10 single point with Bader charges (80 atoms, 48 k-points): 73 s on 16 vCPUs (AMD EPYC)."]}}